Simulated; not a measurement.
{"formula": "La2ScNiRh2Sn3", "space_group": "Amm2", "property": "Bader charges", "method": {"name": "r²SCAN, with Bader's analysis of the density", "program": "our DFT code", "known_error": "In our tests on over 100 crystals, our DFT code's and VASP's mean charges of an element differed by 0.01 e in the median, and by about 0.3 e at most, in perchlorates, where our DFT code's match a calculation with all the electrons."}, "notes": ["Sites are numbered by element in the order of the structure's list, and are given only where an element's atoms differ by 0.05 e or more.", "A Bader charge is not an oxidation state: in a salt it's usually smaller, and in an alloy it also counts how the atoms share the space.", "Our own script averages the atoms' charges, and gives any maximum of the density on a bond between two like atoms of a non-metal or metalloid to those atoms.", "Electrons between the atoms, as in an electride, count as an atom's unless the density has a maximum there.", "The values leave out spin–orbit coupling."], "structure": {"cell": {"a": 3.999, "b": 12.998, "c": 7.393}, "sites": [["La", "4d", 0, 0.2076, 0], ["Sc", "2a", 0, 0, 0.3833], ["Ni", "2a", 0, 0, 0.7757], ["Rh", "4e", 0.5, 0.1577, 0.2904], ["Sn", "2b", 0.5, 0, 0.0404], ["Sn", "4e", 0.5, 0.1172, 0.6594]], "relaxed_in": "r²SCAN", "starting_structure": "a calculated one from the Open Quantum Materials Database"}, "values": {"mean_charges_e": {"La": 1.37, "Sc": 1.59, "Ni": -0.72, "Rh": -1.36, "Sn": -0.3}, "charges_of_unlike_sites_e": {"Sn1": -0.26, "Sn2": -0.32}, "mean_basin_volumes_Å3": {"La": 21.1, "Sc": 12.2, "Ni": 16.4, "Rh": 24.6, "Sn": 24.1}}, "ground_state": {"method": "r²SCAN", "program": "our DFT code", "energy_above_hull_meV_per_atom": 71, "magnetic_order": "none"}, "run_times": {"this_property": ["Our DFT code, r²SCAN single point with Bader charges (9 atoms, 480 k-points): 55 s on 4 vCPUs (AMD EPYC)."]}}